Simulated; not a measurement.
{"material": "amorphous Si₉₄B₆ oxynitride with 82% N", "nominal_atomic_percent": {"B": 2.5, "N": 47.79, "O": 10.49, "Si": 39.21}, "how_its_cells_were_made": "The learned potential PET-MAD-S 1.6 cooled 6 melts of about 100 atoms (starting temperature 4000 to 4400 K) at 110 to 120 K/ps, with its pressure corrected to DFT's, to 45% of their starting temperature, and then to 300 K in a few ps. VASP, in r²SCAN+rVV10 without spin, then relaxed each glass's atoms and volume at 0 K. Springs kept the hot anions from pairing. So fast a quench leaves more disorder than a real glass has, and the composition may really crystallise or unmix.", "cells": 6, "density": {"method": "The volume that VASP's r²SCAN+rVV10 gave after the learned potential's quench.", "known_error": "It was 4% from the measured density (root mean square) in 45 oxide glasses and dense films.", "g_per_cm3": 2.93}, "thermal_conductivity": {"method": "Calculated by the harmonic theory of Allen and Feldman, in r²SCAN+rVV10 without spin, by our plane-wave PAW DFT code. That relaxed each cell's atoms again at its volume, to 0.003 eV/Å, and found its force constants by perturbation theory, at 500 eV and Γ. They were interpolated to 4×4×4 wavevectors, with the long-ranged forces of the Born charges. A mode's diffusivity sums its couplings to the others by the heat flux, and we gave that sum's delta function a Gaussian's standard deviation of 1.8 to 1.9 meV, which is four spacings of the lower half of the modes. The modes have Bose–Einstein statistics, and the structure is frozen at every temperature. Anharmonicity, the long free paths of sound waves, any electrons' heat and a film's interfaces are left out.", "known_error": "It usually reads low, and it failed its check on films. For about 55 bulk oxide glasses at room temperature, it gave a median 0.8 of the measured value, and 0.65 to 1.1 for eight in ten. About a quarter of those were measured as diffusivities, which we multiplied by our own heat capacities. For 19 oxide and nitride films the median was 0.8 too, but that range was 0.5 to 1.6, and it predicted the changes between one laboratory's films no better than assuming none. In–Zn and In–Ga–Zn oxides read 0.45 to 0.75, and no oxide of Hf or Zr could be checked. Other temperatures are nearly unchecked, and the cold values can be much lower still, as Si₃N₄'s was at 100 K.", "numerical_tests": "In tests on three to fourteen oxide cells each, other k-points, a higher cutoff or HSE06 moved the value at 300 K by under 2%. Twice the atoms moved Al₂O₃'s by 2%, and SiO₂'s by −1 ± 8%. VASP's force constants, with our own sum, agreed within 3% in two cells.", "cautions": ["Some of these results are doubtful; see the notes after them."], "at_300_k_w_per_m_k": 1.36, "its_standard_error_over_the_cells": 0.03, "by_cell_at_300_k_w_per_m_k": {"1": 1.3, "2": 1.45, "3": 1.31, "4": 1.38, "5": 1.31, "6": 1.42}, "thermal_diffusivity_at_300_k_mm2_per_s": 0.668, "by_temperature_w_per_m_k": {"100 K": 0.487, "150 K": 0.794, "200 K": 1.04, "250 K": 1.22, "300 K": 1.36, "400 K": 1.55, "500 K": 1.67, "600 K": 1.74}, "notes_on_the_results": {"cautions": ["In cell 4, some interpolated modes away from Γ are imaginary, and are left out.", "In every cell, halving or doubling the Gaussian changes the value at 100 K by 13 to 26%."]}}, "minimum_thermal_conductivity": {"method": "Cahill and Pohl's formula, for comparison, with the speeds of sound from Voigt's averages of VASP's r²SCAN+rVV10 elastic constants. For those a learned potential proposed how the ions follow a strain.", "known_error": "For about 75 oxides and nitrides, the value at 300 K was a median 1.0 times the measured one, and 0.7 to 1.6 for eight in ten. Such cells' Young's moduli average about a fifth under the measured ones, so the speeds are probably a tenth low.", "longitudinal_and_transverse_speeds_km_per_s": [9.58, 5.52], "at_300_k_w_per_m_k": 1.6, "at_high_temperature_w_per_m_k": 2.3}, "thermodynamics": {"method": "Our harmonic sums over the same r²SCAN+rVV10 modes of our DFT code, at constant volume.", "known_error": "They weren't checked against measurements. They leave out anharmonicity, expansion, the glass transition and the configurational entropy.", "heat_capacity_j_per_g_k": {"100 K": 0.165, "150 K": 0.316, "200 K": 0.459, "250 K": 0.586, "300 K": 0.694, "400 K": 0.859, "500 K": 0.969, "600 K": 1.04}, "vibrational_entropy_at_300_k_j_per_k_and_mole_of_atoms": 10.1, "zero_point_energy_mev_per_atom": 112.0}, "vibrations": {"method": "Our sums over the same harmonic r²SCAN+rVV10 modes and Allen–Feldman diffusivities of our DFT code, with the cells pooled. A participation ratio is 1 where all atoms share a mode's energy equally.", "known_error": "They weren't checked against measurements. In four cells of various glasses, VASP's wavenumbers agreed within about 5 cm⁻¹ (root mean square). So small a cell describes the lowest band poorly, and overstates a localised mode's participation ratio.", "columns": ["per cent of the modes", "their mean diffusivity in mm²/s", "per cent of the conductivity at 300 K", "their mean participation ratio at Γ", "per cent of the infrared intensity at Γ, by the Born charges of every cell"], "by_wavenumber_per_cm": {"0 to 100": [0.9, 2.975, 7.4, 0.1, 0.1], "100 to 200": [7.0, 1.037, 19.1, 0.44, 0.3], "200 to 300": [11.0, 0.817, 21.8, 0.49, 1.1], "300 to 400": [13.1, 0.716, 20.4, 0.49, 2.4], "400 to 500": [12.1, 0.6, 13.7, 0.48, 5.7], "500 to 600": [8.6, 0.505, 6.9, 0.45, 6.0], "600 to 700": [9.1, 0.39, 4.6, 0.38, 8.1], "700 to 800": [8.7, 0.247, 2.2, 0.32, 15.1], "800 to 900": [8.9, 0.231, 1.6, 0.26, 22.8], "900 to 1000": [8.3, 0.25, 1.3, 0.22, 17.5], "1000 to 1100": [5.8, 0.263, 0.7, 0.19, 10.3], "1100 to 1200": [4.1, 0.238, 0.3, 0.11, 6.1], "1200 to 1300": [1.6, 0.113, 0.0, 0.05, 2.7], "1300 to 1400": [0.7, 0.054, 0.0, 0.03, 1.6], "1400 to 1500": [0.2, 0.074, 0.0, 0.02, 0.4]}}, "dielectric_response": {"method": "Perturbation theory in r²SCAN+rVV10 by our DFT code, on a shifted 2×2×2 mesh, with the ions' part from the harmonic modes at Γ. One soft mode can dominate that part in a cell, so these are medians over every cell.", "known_error": "These weren't themselves checked against measurements. In 356 oxide cells both constants were a median 2% above those of a method in VASP, whose static constant erred by about 25% against measured oxides. That one was 1.6 to 1.8 times too high for five of nine films with much La or Zr, and only 0.4 to 0.6 of the four highest measured constants, those of Nb₂O₅, SrTa₂O₆, LaLuO₃ and a bismuth borate.", "electronic_dielectric_constant": 3.79, "static_dielectric_constant": 7.74, "mean_born_charges_e": {"B": 2.11, "N": -2.37, "O": -2.0, "Si": 3.28}}, "run_times": ["r²SCAN+rVV10 relaxation, perturbation theory with a field and Allen–Feldman sums in our DFT code, 6 runs (96 to 103 atoms): 288 to 435 s each on 16 vCPUs (AMD EPYC)."]}